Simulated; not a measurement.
{"formula": "CaV2O6", "space_group": "C2/m", "property": "core-level shift in X-ray photoemission", "of": {"line": "O 1s", "reference": "IrO₂, in space group 136"}, "method": {"name": "r²SCAN without spin–orbit coupling, with a core electron taken out of one atom in a supercell of 54 atoms, and the valence electrons relaxed (ΔSCF). Our own script subtracts the reference crystal's result", "program": "VASP 6.6.1, with our DFT code and pydefect 0.10.1 for a charged supercell's images", "known_error": "In our tests on 16 lines of oxides with a gap, 11 shifts were 0.4 to 1.5 eV above the measured ones, by 1.1 on average, and the others, which were Ti's and those of the narrow-gap Bi₂O₂Se, were up to 0.8 below them."}, "notes": ["The hole leaves the supercell charged. The screening part includes a correction of +0.61 eV for its periodic images, with the electrons' permittivity of 3.3 to 4.3 that our DFT code gives in r²SCAN.", "Counted from the valence band's top, as the known error's measurements of such crystals are too, a shift tells as much of that top as of the atom's charge. Counted from the Fermi level, as most spectra are, the line would lie higher by up to that top's real distance from the conduction band. The top is r²SCAN's, whose error differs between kinds of state, so a small shift between two crystals with unlike tops may be the functional's.", "The sites of O are numbered as the structure lists them, and a value without a site is the mean over its atoms.", "A positive shift is a higher binding energy than the reference's. The initial-state part is from the level's depth in the ground state, and the screening part is positive where the hole is screened less well than in the reference. Satellites, vibrations and surfaces are left out.", "The level's depth is from the crystal's own cell, and the screening part from two runs of the supercell with the same settings, with the hole and without. There the hole's atom is a species of its own, and the others may have softer PAW files.", "The reference was calculated at its measured structure.", "The remaining notes are on the crystal's structure and ground state.", "In our tests on thirteen oxides of pentavalent V, the gap in r²SCAN was from 13% narrower than the measured one to 30% wider, and more often wider."], "caution": "The crystal's structure or ground state is in some doubt; see the notes after the results.", "structure": {"cell": {"a": 10.114, "b": 3.636, "c": 7.131, "beta": 103.5}, "sites": [["Ca", "2a", 0, 0, 0], ["V", "4i", 0.2362, 0, 0.6712], ["O", "4i", 0.0902, 0, 0.7284], ["O", "4i", 0.246, 0, 0.3964], ["O", "4i", 0.3601, 0, 0.874]], "relaxed_in": "r²SCAN", "starting_structure": "a calculated one from the Materials Project"}, "values": {"binding_energy_from_the_valence_band_top_eV": 527.82, "binding_energy_shift_eV": -2.18, "initial_state_part_eV": -3.47, "screening_part_eV": 1.29, "binding_energy_from_the_valence_band_top_by_site_eV": {"O1": 527.82, "O2": 527.92, "O3": 527.73}, "binding_energy_shift_by_site_eV": {"O1": -2.18, "O2": -2.08, "O3": -2.27}, "initial_state_part_by_site_eV": {"O1": -3.41, "O2": -3.39, "O3": -3.61}, "screening_part_by_site_eV": {"O1": 1.23, "O2": 1.31, "O3": 1.33}, "counted_from": "the valence band's top", "reference_counted_from": "the Fermi level"}, "ground_state": {"method": "r²SCAN", "program": "our DFT code", "energy_above_hull_meV_per_atom": 0, "magnetic_order": "none"}, "notes_on_the_results": {"notes": ["The remaining notes are on the crystal's structure and ground state.", "Only estimates put some other structures of this formula higher, so one may still be lower. They rest partly on stored DFT results in our DFT code's r²SCAN and our DFT code's r²SCAN+rVV10, shifted by a fit to the scale of our DFT code's r²SCAN, and partly on a structure that a learned potential relaxed, and DFT didn't."]}, "run_times": {"this_property": ["Our DFT code, r²SCAN DFPT permittivity and Born charges with their ground state (9 atoms, 100 k-points, 100-point k-mesh for the density and further k-points of its own for the field's response): 9 s on 16 vCPUs (AMD EPYC).", "pydefect, image-charge correction: 2 s on 4 vCPUs (AMD EPYC).", "Its runs, timed or not, include those on its reference."]}}